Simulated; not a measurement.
{"formula": "Li2Ti6O13", "space_group": "C2/m", "property": "effective masses", "method": {"name": "r²SCAN without spin–orbit coupling or phonons, as the bare bands' conductivity masses, averaged over each edge's carriers at 300 K", "program": "The DFT code and BoltzTraP2 26.3.1"}, "notes": ["A carrier's mass is the harmonic mean over directions.", "The distance to the next band is the least at one k-point, among the states within 0.1 eV of the edge.", "Values are capped at 50 mₑ. A heavier mass is only rough, and the interpolation's noise can make it far too light.", "Coordinates of k are in the reciprocal axes of the conventional cell.", "The remaining notes are on the crystal's structure and ground state.", "In a wide-gap oxide of Ti, V, Nb, Ta, Mo or W, the gap in r²SCAN is typically 0 to 15% below the measured edge of absorption, by our tests."], "caution": "Some of these results are doubtful; see the notes after them.", "values": {"electron_mass_mₑ": 9.8, "electron_masses_by_direction_mₑ": {"at 2° from a": 6.7, "along b": 7.3, "at 2° from the normal to the ab plane": "over 50"}, "electron_density_of_states_mass_mₑ": 18, "effective_density_of_conduction_states_at_300_K_per_cm3": 1.9e+21, "conduction_bottom_at": "zone-boundary point k = (0.5, 0.5, −0.5)", "distance_to_the_next_conduction_band_eV": 0.04, "hole_mass_mₑ": 11, "hole_masses_by_direction_mₑ": {"along b": 7.5, "at 3° from c": 9.4, "at 3° from the normal to the bc plane": 39}, "hole_density_of_states_mass_mₑ": 16, "effective_density_of_valence_states_at_300_K_per_cm3": 1.6e+21, "valence_top_at": "near k = (0.92, 0.36, 0)", "distance_to_the_next_valence_band_eV": 0.0}, "structure": {"cell": {"a": 15.377, "b": 3.743, "c": 9.163, "beta": 99.5}, "sites": [["Li", "4i", 0.049, 0, 0.7527], ["Ti", "4i", 0.115, 0, 0.0939], ["Ti", "4i", 0.167, 0, 0.4354], ["Ti", "4i", 0.2295, 0, 0.7711], ["O", "2a", 0, 0, 0], ["O", "4i", 0.0736, 0, 0.2879], ["O", "4i", 0.1292, 0, 0.6129], ["O", "4i", 0.1584, 0, 0.9049], ["O", "4i", 0.2389, 0, 0.2432], ["O", "4i", 0.2958, 0, 0.5725], ["O", "4i", 0.3531, 0, 0.8878]], "relaxed_in": "r²SCAN", "starting_structure": "a measured one from the Crystallography Open Database"}, "ground_state": {"method": "r²SCAN", "program": "dft", "energy_above_hull_meV_per_atom": 27, "magnetic_order": "none"}, "notes_on_the_results": {"notes": ["The conduction band comes within 0.02 eV of its bottom at a point near k = (0.92, 0.36, 0) too.", "Electrons, whose edge lies at the zone-boundary point k = (0.5, 0.5, −0.5): 6.65 mₑ at 2° from a, 7.32 along b and 54 at 2° from the normal to the ab plane, with a harmonic mean of 9.82. Their band comes within 0.02 eV of that edge at a point near k = (0.92, 0.36, 0), where the gap counts as direct. Their density-of-states mass, with all bands and valleys, is 17.7 mₑ. At the edge's own wavevector, the next band lies 0.31 eV higher. Among the states within 0.1 eV of the edge, that vertical distance falls to about 0.04 eV."], "on_the_method": {"known_error": "We have no test on bands as narrow as its electrons' and holes', whose masses depend strongly on the functional, and whose real carriers often hop as small polarons."}}, "run_times": {"this_property": ["r²SCAN single point with band energies, 4 runs (21 atoms, 36 k-points): from 8 s (bands at 69 k-points) to 44 s (bands at 320 k-points) on 16 vCPUs, summing to 87 s.", "r²SCAN single point with band energies, 2 runs (21 atoms, 36 k-points): 7 s (bands at 2 k-points) and 9 s (bands at 14 k-points) on 4 vCPUs (AMD EPYC).", "BoltzTraP2, band interpolation and Boltzmann transport (21 atoms, 10 bands, 341 irreducible k-points): 9 s on 4 vCPUs (AMD EPYC).", "Together these used 25 vCPU-minutes."]}}